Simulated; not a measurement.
{"formula": "Sc4GePTe2", "space_group": "P2/m", "property": "Bader charges", "method": {"name": "r²SCAN, with Bader's analysis of the density", "program": "our DFT code", "known_error": "In our tests on over 100 crystals, our DFT code's and VASP's mean charges of an element differed by 0.01 e in the median, and by about 0.3 e at most, in perchlorates, where our DFT code's match a calculation with all the electrons."}, "notes": ["A Bader charge is not an oxidation state: in a salt it's usually smaller, and in an alloy it also counts how the atoms share the space.", "Our own script averages the atoms' charges, and gives any maximum of the density on a bond between two like atoms of a non-metal or metalloid to those atoms.", "Electrons between the atoms, as in an electride, count as an atom's unless the density has a maximum there.", "The values leave out spin–orbit coupling."], "structure": {"cell": {"a": 6.861, "b": 3.961, "c": 7.041, "beta": 108.94}, "sites": [["Sc", "2m", 0.2653, 0, 0.7896], ["Sc", "2n", 0.2402, 0.5, 0.2143], ["Ge", "1a", 0, 0, 0], ["P", "1e", 0.5, 0.5, 0], ["Te", "1f", 0, 0.5, 0.5], ["Te", "1g", 0.5, 0, 0.5]], "relaxed_in": "r²SCAN", "starting_structure": "a calculated one from the Alexandria database"}, "values": {"mean_charges_e": {"Sc": 1.62, "Ge": -1.95, "P": -1.92, "Te": -1.31}, "mean_basin_volumes_Å3": {"Sc": 11.7, "Ge": 31.4, "P": 29.7, "Te": 36.6}}, "ground_state": {"method": "r²SCAN", "program": "our DFT code", "energy_above_hull_meV_per_atom": 25, "magnetic_order": "none"}, "run_times": {"this_property": ["Our DFT code, r²SCAN single point with Bader charges (8 atoms, 480 k-points): 13 s on 16 vCPUs (AMD EPYC)."]}}